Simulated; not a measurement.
{"formula": "ZnGa3ON3", "space_group": "P1", "property": "point defect", "of": {"defect": "C on N's site", "site": ["N", "1a", 0.4898, 0.4957, 0.1915]}, "method": {"name": "DD-RSH-CAM supercell at one k-point, with the atoms held where r²SCAN left them after a search in PBEsol, and corrected for its size", "program": "VASP 6.6.1, with our DFT code for the band gap and the permittivities, and pydefect 0.10.1 for the correction", "known_error": "Four deep acceptors' levels were 0.4 to 1.2 eV deeper than measured."}, "notes": ["VASP then ran DD-RSH-CAM on four of the defect's structures and on the perfect cell, with the atoms held. Those are the states that were stable in r²SCAN or might become so, and the hybrid hasn't tested any other charge. The valence-band top is the perfect cell's highest level, moved by r²SCAN's step from its k-point to the true top, and the gap of 3.2 eV is DD-RSH-CAM's by our DFT code. DD-RSH-CAM's share of exact exchange falls from 100% at short range to 19% at long range, which is the inverse of the crystal's electronic permittivity, and is half way between at 0.3 Å.", "Only the nearest neighbours are listed, so longer bonds may be left out.", "In our tests on nine oxides of Zn, Cd or main-group metals, DD-RSH-CAM's gap was always wider than the measured one, by 0.7 eV on average. So this gap may be too wide, and levels may lie nearer one edge or both than is given.", "The remaining notes are on the crystal's structure and ground state.", "The gap of an oxide of Zn, Cd, In or tetravalent Sn in r²SCAN is often half the real one."], "caution": "Some of these results are doubtful; see the notes after them.", "structure": {"cell": {"a": 6.395, "b": 6.395, "c": 10.393, "alpha": 90.03, "beta": 90.05, "gamma": 119.99}, "sites": [["Zn", "1a", 0, 0, 0], ["Zn", "1a", 0.1609, 0.8238, 0.2469], ["Zn", "1a", 0.4902, 0.496, 0.4992], ["Zn", "1a", 0.6615, 0.8387, 0.7503], ["Ga", "1a", 0.1494, 0.3239, 0.7559], ["Ga", "1a", 0.1569, 0.3376, 0.2557], ["Ga", "1a", 0.1579, 0.8303, 0.7543], ["Ga", "1a", 0.4832, 0.9973, 0.0055], ["Ga", "1a", 0.4829, 0.487, 0.0044], ["Ga", "1a", 0.5011, 0.0031, 0.5057], ["Ga", "1a", 0.6481, 0.828, 0.2561], ["Ga", "1a", 0.6577, 0.3231, 0.7541], ["Ga", "1a", 0.6584, 0.3285, 0.2543], ["Ga", "1a", 0.983, 0.4841, 0.5039], ["Ga", "1a", 0.985, 0.0023, 0.5061], ["Ga", "1a", 0.9913, 0.4963, 0.0042], ["O", "1a", 0.1554, 0.8286, 0.4501], ["O", "1a", 0.4846, 0.4846, 0.7016], ["O", "1a", 0.6442, 0.8216, 0.9498], ["O", "1a", 0.9831, 1.0011, 0.1995], ["N", "1a", 0.1498, 0.326, 0.4403], ["N", "1a", 0.1599, 0.338, 0.9402], ["N", "1a", 0.16, 0.8228, 0.9407], ["N", "1a", 0.4841, 0.9993, 0.69], ["N", "1a", 0.4898, 0.4957, 0.1915], ["N", "1a", 0.4992, 0.0016, 0.1899], ["N", "1a", 0.6564, 0.3294, 0.9406], ["N", "1a", 0.6594, 0.3262, 0.4404], ["N", "1a", 0.6602, 0.8367, 0.441], ["N", "1a", 0.9837, 0.4865, 0.19], ["N", "1a", 0.9896, 0.4962, 0.6905], ["N", "1a", 0.9998, 0.9996, 0.6908]], "relaxed_in": "r²SCAN", "starting_structure": "a calculated one from the Open Quantum Materials Database"}, "values": {"host_band_gap_eV": 3.21, "stable_charges": [0, -1], "transition_levels": [{"charges": "0/-1", "above_valence_band_eV": 1.29, "below_conduction_band_eV": 1.92}]}, "ground_state": {"method": "r²SCAN", "program": "our DFT code", "energy_above_hull_meV_per_atom": 32, "magnetic_order": "none"}, "notes_on_the_results": {"notes": ["Charges from +1 to −1 were calculated, in a supercell of 96 atoms whose images lie 11.1 Å apart. There, at one mean-value k-point, away from Γ, VASP relaxed ten defect structures with PBEsol, and then, with r²SCAN, the best at each charge that the defect held. A relaxation stops, often at its first step in the second functional, once it is predicted to gain under 4 meV more in the first or 8 meV in the second, and that gain is counted. One that runs out of steps may have up to 50 meV left. The size correction (after Kumagai and Oba) uses a static permittivity of 9.6 to 10.9 by axis. Of three sites it is on the one that is lowest at a charge of −1, by 0.29 and 0.30 eV in PBEsol. Its other charges were started only there, and on another site its levels may differ. Of the twelve sites that N has, only three were calculated.", "As the Fermi level rises through the gap, the defect's charge goes from 0 to −1. (0/−1) lies 1.29 eV above the valence-band top and 1.92 eV below the conduction-band bottom. No positive state was found to be stable in the gap (though the crossing (+1/0) lies only 0.04 eV inside the valence band).", "Counting from the valence-band top, the study from r²SCAN's energies, in HSE06's gap of 2.6 eV, has (0/−1) at 1.00 eV. That puts (0/−1) 1.61 eV below HSE06's conduction-band bottom.", "At a charge of −1, it has 4 Ga at 1.94 Å, where N had 4 Ga at 1.95 to 1.97 Å. At a charge of 0, with one unpaired electron and 36% of the atoms' spin on one C, it has 4 Ga at 1.95 to 2.03 Å, where N had 4 Ga at 1.95 to 1.97 Å.", "At a charge of +1, DD-RSH-CAM leaves a force of 1.2 eV/Å, net of any in the perfect cell, on an atom of a localised state that misses being stable by 0.04 eV, so that state might gain up to some tenths of an eV by relaxing."]}, "run_times": {"this_property": ["Our DFT code, r²SCAN DFPT permittivity and Born charges with their ground state (32 atoms, 60 k-points, 120-point k-mesh for the density and further k-points of its own for the field's response): 13 min on 16 vCPUs (Intel Xeon).", "Our DFT code, RPA@r²SCAN dielectric matrix at one q-point with its ground state (32 atoms, 4 k-points, 1,536 empty bands, 150 eV screening cutoff): 2.6 min on 16 vCPUs (AMD EPYC).", "Our DFT code, DD-RSH-CAM single point (32 atoms, 32 k-points): 7.5 min on 16 vCPUs (AMD EPYC).", "Our DFT code, r²SCAN single point (32 atoms, 32 k-points): 27 s on 4 vCPUs (Intel Xeon 6975P-C).", "Our DFT code, HSE06 single point (32 atoms, 32 k-points): 8.1 min on 16 vCPUs (AMD EPYC).", "Our DFT code, r²SCAN single point with band energies (32 atoms, 60 k-points, bands at 4 k-points): 56 s on 16 vCPUs (Intel Xeon).", "Our DFT code, r²SCAN DFPT Γ-point phonons, permittivity and Born charges with their ground state (32 atoms, 60 k-points, 120-point k-mesh for the density and further k-points of its own for the field's response): 13 min on 16 vCPUs (AMD EPYC).", "pydefect, finite-size charge corrections, 18 runs: 2 to 5 s each on 4 vCPUs, summing to 47 s.", "Its runs, timed or not, include those on the perfect crystal, and the semilocal search for the defect's structures."]}}